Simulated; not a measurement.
{"formula": "CuInSe2", "space_group": "I-42d", "property": "lattice thermal conductivity", "of": {"temperature_K": 600}, "method": {"name": "the phonons' Boltzmann equation with three-phonon, four-phonon and isotope scattering but none by electrons, and wave-like tunnelling between branches, on forces from r²SCAN", "program": "The DFT code, phono3py 4.13 and FourPhonon 1.3, with our own scripts for the force constants", "known_error": "In our tests near 300 K, some in PBEsol, crystals that were too anharmonic for this method or had imaginary modes came out at 0.3 to 4 times the measured value."}, "notes": ["In r²SCAN the crystal has no gap, or one of under 0.1 eV. Heat that electrons carry, which is most of a good metal's, is left out, and so is their scattering of phonons. In our test, InAs, InSb and black phosphorus, whose calculated gaps are under 0.1 eV, came within 13% of their measured conductivities. Cu, TiC and θ-TaN came within 15% of the lattice's part in published calculations that have that scattering, but W was 4 times as high. Al was about 2 to 3.5 times as high as published even without it.", "The supercells' electrons are smeared by 0.2 eV, which weakens any anomaly that comes from the Fermi surface.", "Wavevectors q are in the reciprocal axes of the conventional cell.", "The remaining notes are on the crystal's structure and ground state.", "r²SCAN puts Cu's and Ag's filled d levels too high, so such a compound's gap is typically 0.6 to 1.1 eV too narrow, and can close."], "caution": "Some of these results are doubtful; see the notes after them.", "values": {"conductivity_W_per_m_K": null}, "structure": {"cell": {"a": 5.803, "c": 11.672}, "sites": [["Cu", "4a", 0, 0, 0], ["In", "4b", 0, 0, 0.5], ["Se", "8d", 0.2203, 0.25, 0.125]], "relaxed_in": "r²SCAN", "starting_structure": "a measured one from the Crystallography Open Database"}, "ground_state": {"method": "r²SCAN", "program": "dft", "energy_above_hull_meV_per_atom": 0, "magnetic_order": "none"}, "notes_on_the_results": {"notes": ["The conductivity isn't settled at 600 K, since in displacements as large as thermal motion's the cubic forces are 32.6% of the harmonic ones, and we trust this perturbation theory only up to 30%. The fitted force constants give no imaginary phonon.", "Its phonons' widths are on average 8.1% of their frequencies, where we trust this perturbation theory only up to 8%. Without four-phonon scattering, whose calculated rates are unsure once they are so high, the mean width would be 5.0%. The solution itself came to 3.23 W/(m K), as a mean over directions. That and the figures below may be far off, and count as no values. In our tests, crystals that were too anharmonic mostly came out at 0.4 to 0.9 times their measured conductivities, but CuI at 4 times. The force constants were fitted to the forces in 140 randomly displaced supercells, without the long-range forces of Born charges, which need a gap.", "By direction, the solution came to 3.16 W/(m K) in the plane of a and b, and 3.37 along c.", "The heat capacity is 1.67 MJ/(m³ K). In displacements as large as classical thermal motion's, the cubic forces are 33% of the harmonic ones. The strongest bonds set that figure, which says little of a loosely held atom. Over all the modes, most of which carry little heat, the phonons' widths are on average 8.1% of their frequencies, and would be 5.0% without four-phonon scattering. Four-phonon collisions make 32% of the scattering of those that carry the heat.", "Half of the heat is carried by phonons below 25 cm⁻¹, and nine tenths below 65, in a spectrum that reaches 217 and whose widest gap runs from 150 to 169. Half is carried by free paths of over 110 nm, in modes that hold 0.40% of the heat capacity. Half is carried by phonons that are faster than 2.1 km/s, and half by those that live longer than 44 ps. These medians follow whichever modes still carry the heat, so more scattering can raise them.", "By frequency, 34% of the heat is carried below 20 cm⁻¹, and from there, in steps of 10 cm⁻¹, the shares are 22, 21, 7, 3, 3, 2 and 2%, with 4% above 90. By branch, counted from the lowest at each wavevector, the first 6 carry 37, 29, 21, 1, 1 and 2%, and the other 18 together 10%.", "These are the 8 modes with the largest shares of the heat on this mesh of 1,210 wavevectors, each with its number of equivalent wavevectors, its frequency, speed and lifetime, and their joint share: branch 3 at q = (1/11, 0, 0), ×4, 20 cm⁻¹, 3.7 km/s, 120 ps, 6.5%; branch 1 at q = (1/11, 0, 0), ×4, 12 cm⁻¹, 2.3 km/s, 220 ps, 4.5%; branch 2 at q = (1/11, 0, 1/5), ×8, 18 cm⁻¹, 2.3 km/s, 110 ps, 4.2%; branch 3 at q = (1/11, 0, 1/5), ×8, 32 cm⁻¹, 4.0 km/s, 35 ps, 4.0%; branch 2 at q = (1/11, 0, 0), ×4, 12 cm⁻¹, 2.3 km/s, 180 ps, 3.9%; branch 1 at q = (1/11, 0, 1/5), ×8, 12 cm⁻¹, 1.6 km/s, 180 ps, 3.1%; branch 3 at q = (0, 0, 1/5), ×2, 21 cm⁻¹, 3.7 km/s, 93 ps, 2.9%; branch 2 at q = (1/11, 1/11, 1/5), ×8, 17 cm⁻¹, 1.8 km/s, 110 ps, 2.4%. The modes nearest Γ also stand for the longer waves that the mesh misses, so their shares, and those of the lowest frequencies, depend on the mesh. The four-phonon rates are sampled at random, so the lifetime and share of a mode that is scattered mostly that way can be far off.", "It would be 46% higher without four-phonon scattering, the same with one isotope of each element, and the same by relaxation times, which treat every collision as resisting the flow. Tunnelling between modes gives 6% of it, or 0.18 W/(m K), which is left out of the shares of the heat above. Tunnelling isn't calculated again for any figure in grains, with one isotope or without four-phonon scattering. Our own correction for the longest sound waves, which phono3py's mesh samples poorly, gives 16% of the conductivity. In grains of 100 nm, whose walls scatter every phonon, it is 1.69 W/(m K), or 52% as much.", "At 600 K its phonons are strongly damped. Heat then also shifts their frequencies, which is left out, and can change the value by a third or more.", "A separate calculation of its harmonic spectrum, by frozen waves, found no imaginary mode at its own wavevectors."]}, "run_times": {"this_property": ["Drawing of randomly displaced supercells: 1 s on 4 vCPUs (Intel Xeon).", "r²SCAN single point, 144 runs: from 16 s (24 atoms, 40 k-points) to 2.8 min (32 atoms, 30 k-points) on 16 vCPUs, summing to 1.7 h.", "phono3py and FourPhonon, phonon Boltzmann transport with three-phonon scattering and randomly sampled four-phonon processes, after a fit of force constants to given forces (8 atoms, 1,210 three-phonon q-points): 2.9 min on 16 vCPUs (AMD EPYC).", "Together these used 27 vCPU-hours."]}}